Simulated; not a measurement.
{"formula": "InGa8", "space_group": "I4/mmm", "property": "optical response and colour of a metal", "method": {"name": "r²SCAN", "program": "dft", "known_error": "In our tests on 21 metals, its reflectance near 633 nm missed the measured one by 4 percentage points in the median, but by 19 to 28 in copper, TiN and AuAl₂, and in an earlier test by 38 in VN."}, "notes": ["The spectrum is that of independent particles, without local fields or spin–orbit coupling. The free electrons' damping isn't calculated, but taken as 0.1 eV. The transitions between bands are smeared by 0.1 eV, and their lifetimes, which would smooth peaks and dips, are left out.", "A reflectance is a flat surface's at normal incidence, and the colour is that of its mirror reflection in daylight. They and ε are means over polarisations. The film is free-standing and has that mean ε, and the sunlight is AM1.5G. The sphere is far smaller than the wavelength, and a value for a range is a mean over photon energy.", "The lowest plasmon is taken as the first energy at which ε₁ rises through zero with an ε₂ under 2, or under 5 if that zero is sharp. The strongest peak of energy loss can lie far higher. Over 8 eV ε₁ often grazes zero, so the plasmon can be many eV wide, and another zero could have counted. Its energy hasn't been tested against measurement."], "structure": {"cell": {"a": 8.643, "c": 4.538}, "sites": [["In", "2a", 0, 0, 0], ["Ga", "8h", 0.3279, 0.3279, 0], ["Ga", "8i", 0.341, 0, 0]], "relaxed_in": "r²SCAN", "starting_structure": "a calculated one from the Alexandria database"}, "values": {"unscreened_plasma_energy_of_free_electrons_eV": 10.82, "least_unscreened_plasma_energy_over_polarisations_eV": 10.45, "polarisation_of_plasmon_and_onset": "none, as they are those of the mean ε", "lowest_plasmon_eV": 13.26, "interband_onset_eV": null, "reflectance_percent": {"450 nm": 93, "550 nm": 92, "633 nm": 92, "650 nm": 92}, "permittivity_at_633_nm": {"ε1": -58, "ε2": 20}, "interband_ε2": {"0.5 eV": 112, "0.75 eV": 55, "1 eV": 51, "1.25 eV": 49, "1.5 eV": 45, "2 eV": 17, "3 eV": 4.6, "5 eV": 0.96}, "plasmonic_quality_−ε1/ε2_at_633_nm": 2.9, "colour_CIELAB": {"L*": 97, "a*": 0, "b*": 0, "C*": 0}, "sunlight_absorbed_by_an_opaque_piece_percent": 8, "daylight_through_a_10_nm_film_percent": 9, "width_of_hyperbolic_range_eV": 0.0, "absorption_of_a_small_sphere_in_water_um2_per_um3": {"400 to 700 nm": 2.1, "700 to 1350 nm": 0.75}, "mean_interband_ε2_from_800_to_2500_nm": 57}, "ground_state": {"method": "r²SCAN", "program": "dft", "energy_above_hull_meV_per_atom": 137, "magnetic_order": "none"}, "notes_on_the_results": {"notes": ["The free electrons' plasma energy is 10.82 eV (10.5 across c and 11.5 along c). With the transitions between bands, the lowest plasmon lies at 13.26 eV, where the mean ε₁ rises through zero and ε₂, with the free electrons' part, is 0.04.", "The mean ε₂ of the transitions between bands is already over 1 at 0.3 eV, the lowest energy that is looked at, so no onset is given. A clear window, in which it stays under 1 just above the plasmon, is looked for only where the plasmon lies under 5 eV.", "The absorption of a small sphere of it in water has no strong, clear peak between 0.5 and 5 eV, but rises to 22 μm² per μm³ by 5 eV. The sphere's plasmon needs ε₁ near −3.5 and a small ε₂."]}, "run_times": {"this_property": ["r²SCAN single point with independent-particle optics (9 atoms, 360 k-points, 112 bands, k·p interpolation between the k-points): 2.6 min on 4 vCPUs (AMD EPYC)."]}}